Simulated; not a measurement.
{"formula": "Sr2NdCu2GaO7", "space_group": "Ima2", "property": "band gap and magnetic moments under pressure", "method": {"name": "r²SCAN, from cells of slightly less and more volume with the shape and atoms relaxed, at 0 K", "program": "our DFT code", "known_error": "In our tests of r²SCAN on nine mostly stiff crystals without moments, the gap's dE/d ln V was on average 1.0 eV from the measured one and its dE/dP 7 meV per GPa, though a soft crystal's error per GPa can be many times that, and those tests say nothing of a magnet's slopes; none of those tests used our PAW files with 4f in the core."}, "notes": ["With 4f held in the core, the band edges are those of the other electrons, and the real crystal may have a 4f level between them.", "The remaining notes are on the crystal's structure and ground state.", "Nd is calculated as trivalent, with its 4f electrons held in the core, so their moment and levels are left out. Its PAW file is pslibrary's, regenerated with an added f projector that was set by agreement with VASP.", "r²SCAN can choose the wrong magnetic order, or give one to a crystal that really has none."], "caution": "Some of these results are doubtful; see the notes after them.", "structure": {"cell": {"a": 23.022, "b": 5.535, "c": 5.424}, "sites": [["Sr", "8c", 0.1524, 0.0174, 0], ["Nd", "4a", 0, 0, 0.0033], ["Cu", "8c", 0.0756, 0.501, 0.0037], ["Ga", "4b", 0.25, 0.5705, 0.9637], ["O", "4b", 0.25, 0.6233, 0.6179], ["O", "8c", 0.0661, 0.2481, 0.2522], ["O", "8c", 0.0686, 0.7505, 0.7544], ["O", "8c", 0.1771, 0.046, 0.5275]], "relaxed_in": "r²SCAN", "starting_structure": "a calculated one from the Materials Project"}, "values": {"gap_slope_with_pressure_meV_per_GPa": 2.2, "gap_slope_with_log_volume_eV": -0.28, "least_direct_gap_slope_with_log_volume_eV": -0.7, "log_moment_slope_with_log_volume": 0.18, "hydrostatic_bulk_modulus_GPa": 125}, "ground_state": {"method": "r²SCAN", "program": "our DFT code", "energy_above_hull_meV_per_atom": 0, "band_gap_eV": 0.43, "magnetic_order_without_4f_moments": "antiferromagnetic"}, "notes_on_the_results": {"notes": ["With 2% less and more volume (steps of 0.02 in ln V), and the shape and atoms relaxed, in the same magnetic order, the pressure changes by +2.64 and −2.37 GPa, which is a bulk modulus of 125 GPa. Each 1% of volume changes a by 0.42%, b by 0.30% and c by 0.27%.", "The r²SCAN gap changes by +5 meV when squeezed and by −6 meV when stretched, so dE/d ln V is −0.28 eV and dE/dP is 2.2 meV per GPa.", "The least direct gap changes by +14 meV when squeezed and by −14 meV when stretched, so its dE/d ln V is −0.70 eV and its dE/dP is 5.6 meV per GPa.", "The integral of the spin density's size, which is 0.11 μB per atom, changes by −0.39% when squeezed and by +0.32% when stretched, so d ln m/d ln V is 0.18.", "A slope of under 1 eV in the volume is within the method's error, so even its sign is unsure.", "The remaining notes are on the crystal's structure and ground state.", "Without a U, the gap in r²SCAN of a compound with moments on an open d shell can be several times too narrow."]}, "run_times": {"this_property": ["Our DFT code, r²SCAN relaxation in a fixed cell, 6 runs (26 atoms, 147 k-points, spin-polarised): from 98 s (3 steps) to 4.3 min (5 steps) on 16 vCPUs (AMD EPYC), summing to 16 min.", "Our DFT code, r²SCAN single point with band energies, 3 runs (26 atoms, 147 k-points, bands at 43 k-points, spin-polarised): 67 to 72 s each on 16 vCPUs (AMD EPYC), summing to 3.5 min.", "Together these used 5.1 vCPU-hours."]}}